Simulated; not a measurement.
{"formula": "EuSn2P2", "space_group": "R-3m", "property": "magnetic ground state among collinear orders", "method": {"name": "r²SCAN+rVV10", "program": "dft", "known_error": "On compounds whose moments are Eu's in our tests, it told rightly whether a magnet has a net moment or is an antiferromagnet in 40 of 65, gave a net moment to 25 of the 51 antiferromagnets, and gave moments to all 6 that have no magnetic order. Its competing phases and elements may have used any of our builds. Put on one zero, their energies agreed within 0.13 meV per atom in nine of ten, but about one magnetic run in fifty ended in another state."}, "notes": ["The moments are spins alone, and a site's is that within a sphere whose radius is about 0.4 of its atom's shortest bond.", "The values with spin–orbit coupling rest on a further run, with no atom moved and the spins started along c. All the others leave it out.", "The polarisation is averaged over about 0.1 eV.", "r²SCAN can make the volume of a compound of divalent Eu 5% too small."], "caution": "Some of these results are doubtful; see the notes after them.", "values": {"magnetic_order": "ferromagnetic", "kind_of_order_is_decided_in_this_method": false, "net_moment_μB_per_formula_unit": 7.02, "magnetisation_T": 0.66, "site_moments_μB": {"Eu": 6.79}, "spin_polarisation_at_fermi_level_percent": 78, "with_spin_orbit": {"sizes_of_spin_moments_μB": {"Eu": 6.76}, "net_spin_moment_μB_per_formula_unit": 6.99}, "without_it_on_the_same_k_points": {"sizes_of_spin_moments_μB": {"Eu": 6.79}, "net_spin_moment_μB_per_formula_unit": 7.01}, "list_of_orders": [{"order": "parallel spins", "energy_meV_per_magnetic_atom": 0}, {"order": "spins opposed in none of the Eu–Eu pairs at 4.09 Å, none at 7.08 Å and all at 8.90 Å", "energy_meV_per_magnetic_atom": 1.5}, {"order": "spins opposed in 1/3 of the Eu–Eu pairs at 4.09 Å, 2/3 at 7.08 Å and 1/6 at 8.90 Å", "energy_meV_per_magnetic_atom": 11.7}, {"order": "spins opposed in 2/3 of the Eu–Eu pairs at 4.09 Å, 2/3 at 7.08 Å and 1/3 at 8.90 Å", "energy_meV_per_magnetic_atom": 19.2}]}, "structure": {"cell": {"a": 4.088, "c": 25.778}, "sites": [["Eu", "3a", 0, 0, 0], ["Sn", "6c", 0, 0, 0.212], ["P", "6c", 0, 0, 0.4037]], "relaxed_in": "r²SCAN+rVV10", "starting_structure": "a calculated one from the Alexandria database"}, "ground_state": {"method": "r²SCAN+rVV10", "program": "dft", "energy_above_hull_meV_per_atom": 0}, "notes_on_the_results": {"notes": ["By their coarse meshes of k-points, the list's energies can be several meV off.", "The magnetic order is undecided, since the lowest states are too close to rank with confidence. One of them has opposed spins and no net moment, and the values are for another.", "This is the lowest state found from six collinear starts. The list's distances and energies, per Eu, are from rougher runs with fewer k-points, on the structure relaxed from parallel spins. With the two compared states relaxed and with the full k-points, the best other state lies 0.9 meV per Eu higher. The list leaves out further states, from +19.6 up.", "r²SCAN puts europium's filled 4f states too high, which often closes a gap, and then makes its magnetic order and spin polarisation unreliable. In that functional the crystal's electrons nearly fill whole bands, so the real one may well be a semiconductor.", "Spin–orbit coupling takes the ground state's density of states at the Fermi level from 0.11 to 0.15 per eV per atom.", "r²SCAN+rVV10 can choose the wrong magnetic order in a metal."]}}